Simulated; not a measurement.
{"formula": "KH2TeCl8", "space_group": "P-1", "property": "relaxed structure and formation energy", "method": {"name": "r²SCAN+rVV10", "program": "dft", "known_error": "On molecular and organic crystals with hydrogen in our tests, none with a Hubbard U, it put 14 formation energies 0.1 eV per atom below their measured enthalpies, and made volumes 5% too small, on average. Its competing phases and elements may have used any of our builds. Put on one zero, their energies agreed within 0.13 meV per atom in nine of ten, but about one magnetic run in fifty ended in another state."}, "notes": ["The values with spin–orbit coupling rest on a further run, with no atom moved. All the others leave it out.", "The hull is built from a list of measured and predicted phases of these elements, in the same method. Most of those were relaxed by a learned potential and then loosely by DFT, which in a few left the potential's cell as it was.", "The states at the Fermi level are averaged over about 0.1 eV.", "A label such as Cl1 counts that element's sites, in the structure's order.", "The formation energy is relative to bcc K, H₂ molecules, trigonal Te and Cl₂ molecules.", "Our list of phases has no other structure of this formula, so none was compared."], "caution": "Some of these results are doubtful; see the notes after them.", "structure": {"cell": {"a": 6.312, "b": 6.212, "c": 8.743, "alpha": 74.66, "beta": 83.11, "gamma": 76.44}, "sites": [["K", "1a", 0, 0, 0], ["H", "2i", 0.4339, 0.7133, 0.257], ["Te", "1b", 0, 0, 0.5], ["Cl", "2i", 0.1383, 0.2329, 0.2494], ["Cl", "2i", 0.1329, 0.217, 0.6514], ["Cl", "2i", 0.3481, 0.7222, 0.5147], ["Cl", "2i", 0.4788, 0.7009, 0.1099]], "relaxed_in": "r²SCAN+rVV10", "before_relaxation": {"source": "a calculated one from the Alexandria database", "space_group": "P-1", "cell": {"a": 6.951, "b": 7.022, "c": 8.948, "alpha": 73.67, "beta": 81.94, "gamma": 69.07}, "sites": [["K", "1a", 0, 0, 0], ["H", "2i", 0.422, 0.7095, 0.2457], ["Te", "1b", 0, 0, 0.5], ["Cl", "2i", 0.1116, 0.2049, 0.2506], ["Cl", "2i", 0.1672, 0.1449, 0.6467], ["Cl", "2i", 0.3236, 0.6978, 0.4966], ["Cl", "2i", 0.4694, 0.7084, 0.099]]}}, "values": {"formation_energy_eV_per_atom": -0.92, "energy_above_hull_meV_per_atom": 46, "cohesive_energy_eV_per_atom": 2.47, "band_gap_eV": 0.0, "states_at_fermi_level_per_eV_per_atom": 0.26, "unenhanced_sommerfeld_coefficient_mJ_per_K2_per_mol_of_atoms": 0.62, "density_g_per_cm3": 2.34, "volume_Å3_per_atom": 26.73, "magnetic_order": "none", "formation_energy_with_spin_orbit_eV_per_atom": -0.915, "band_gap_with_spin_orbit_eV": 0.0, "states_at_fermi_level_with_spin_orbit_per_eV_per_atom": 0.26, "dimensions_of_bonding": 1, "is_polar": false, "nearest_neighbours_Å": {"H–Cl": 1.3, "Te–Cl": 2.45, "K–Cl": 3.09}, "neighbours": {"K": "6 Cl (2 at 3.09, 2 at 3.21 and 2 at 3.26 Å)", "H": "1 Cl at 1.30 Å, facing 1 Cl at 2.27 Å (Cl–H···Cl 178°)", "Te": "6 Cl (4 at 2.45 and 2 at 2.47 Å) [TeCl₆ octahedron]", "Cl1 and Cl2": "1 Te at 2.45 to 2.47 Å and 1 K at 3.09 to 3.21 Å", "Cl3": "1 H at 2.27 Å (bonded to another atom) and 1 Te at 2.45 Å", "Cl4": "1 H at 1.30 Å and 1 K at 3.26 Å"}, "lowest_mixture_of_other_formulas": [{"formula": "K2TeCl6", "space_group": "P2_1/c", "share_of_atoms": 0.375, "formation_energy_eV_per_atom": -1.523, "structure_is_by_analogy": true}, {"formula": "HCl", "space_group": "Cmc2_1", "share_of_atoms": 0.333, "formation_energy_eV_per_atom": -0.632, "structure_is_from": "the Materials Project"}, {"formula": "TeCl4", "space_group": "C2/c", "share_of_atoms": 0.208, "formation_energy_eV_per_atom": -0.803, "structure_is_from": "the Materials Project"}, {"formula": "Cl2", "space_group": "Cmce", "share_of_atoms": 0.083, "formation_energy_eV_per_atom": -0.207, "structure_is_from": "the Materials Project"}], "energy_above_that_mixture_meV_per_atom": 46}, "notes_on_the_results": {"notes": ["DFT reaches this structure both by itself and after a learned potential has taken the relaxation's first steps. No distortion of lower symmetry was looked for, except any that an order of spins or orbitals brings, so the crystal may be unstable against one.", "The crystal's relaxation moved far from the starting structure.", "The strongest bonds, judged by their lengths, form chains, and the shortest contact between those is Cl–Cl at 3.02 Å.", "No moments survive from a start with parallel spins.", "Its Fermi level lies about 0.3 eV above a gap of about 0.8 eV, with 1 electron between them for every 12 atoms, and about 0.3 eV below a gap of about 3.0 eV, with 1 hole between them for every 12 atoms.", "By the formula's charges, its Te has a partly filled s shell, so in the real crystal those ions may split into two valences and open a gap. In our tests BaBiO₃, SrBiO₃ and BiO₂ were metals with one Bi site, but had gaps in lower forms with two."]}, "run_times": {"relaxation_and_ground_state": ["The learned potential PET-MAD, first guess at the structure, which DFT may not use (12 atoms): 11 s on 4 vCPUs (Intel Xeon).", "r²SCAN+rVV10 single point, 4 runs (12 atoms): from 7 s (75 k-points, spin-polarised, light settings) to 13 s (32 k-points, spin-polarised) on 16 vCPUs (Intel Xeon), summing to 44 s.", "r²SCAN+rVV10 relaxation, 5 runs (12 atoms): from 16 s (60 k-points, 5 steps) to 39 s (144 k-points, 9 steps) on 16 vCPUs (Intel Xeon), summing to 2.4 min.", "r²SCAN+rVV10 single point with band energies (12 atoms, 160 k-points, bands at 412 k-points): 27 s on 16 vCPUs (Intel Xeon).", "r²SCAN+rVV10 single point with density of states (12 atoms, 75 k-points, 600-point k-mesh for the density of states): 20 s on 16 vCPUs (Intel Xeon).", "r²SCAN+rVV10+SOC single point with density of states (12 atoms, 75 k-points, 600-point k-mesh for the density of states): 66 s on 16 vCPUs (Intel Xeon).", "Together these used 81 vCPU-minutes."]}}